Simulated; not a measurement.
{"formula": "BiCr3(BO3)4", "space_group": "R32", "property": "Raman spectrum", "method": {"name": "harmonic modes at Γ, from force constants by displacements in r²SCAN+U, and Born charges and Raman tensors by perturbation theory in PBEsol, with Placzek's formula for a powder's areas at 532 nm and 300 K, off resonance", "program": "The DFT code, with our own scripts for the modes, their symmetries and their areas", "known_error": "In our tests on 11 magnets with a gap, ten of them with a U, half of 62 measured Raman lines were met within 1.2%, and nine in ten within 3.8%."}, "notes": ["Strongest means of largest area. Widths aren't calculated, and a narrow line may stand taller.", "At third order the DFT code takes a magnet only in a GGA without a U, whose gap is usually far too narrow, and the response may then be several times too large. So the lines' areas, the permittivity and any longitudinal frequency are unsettled, and nothing that rests on them counts as a value.", "Only a few kinds of bond are examined in naming a mode's motion, so it may also stretch others.", "Scattering by magnons is left out.", "The vibrations are calculated without spin–orbit coupling, which can shift them with such heavy atoms.", "The remaining notes are on the crystal's structure and ground state.", "In our tests on oxides, the gap in r²SCAN with a U missed measured ones by 0.5 eV on average, and was about as often too wide as too narrow.", "With spin–orbit coupling a gap in r²SCAN+U is usually too narrow, so it needn't be nearer the real one than the gap without.", "r²SCAN+U can choose the wrong magnetic order, or give one to a crystal that really has none."], "caution": "Some of these results are doubtful; see the notes after them.", "values": {"lines_allowed_by_symmetry": 26, "strongest_line_cm-1": null, "strongest_line_percent_of_area": null, "strongest_line_efficiency_1e-9_per_cm_per_sr": null, "total_efficiency_1e-9_per_cm_per_sr": null, "lines": [{"frequency_cm-1": 90, "symmetry": "E", "area_percent_of_strongest": null, "kinetic_energy_and_motion": "Bi 57%, O 22%, Cr 17%"}, {"frequency_cm-1": 197, "symmetry": "E", "area_percent_of_strongest": null, "kinetic_energy_and_motion": "O 57%, Cr 31%; shifts BO₃ groups"}, {"frequency_cm-1": 208, "symmetry": "A1", "area_percent_of_strongest": null, "kinetic_energy_and_motion": "O 49%, Cr 40%"}, {"frequency_cm-1": 209, "symmetry": "E", "area_percent_of_strongest": null, "kinetic_energy_and_motion": "O 70%, Cr 25%; turns BO₃ groups"}, {"frequency_cm-1": 236, "symmetry": "E", "area_percent_of_strongest": null, "kinetic_energy_and_motion": "O 71%, Cr 19%"}, {"frequency_cm-1": 285, "symmetry": "E", "area_percent_of_strongest": null, "kinetic_energy_and_motion": "O 81%"}, {"frequency_cm-1": 310, "symmetry": "E", "area_percent_of_strongest": null, "kinetic_energy_and_motion": "O 54%, Cr 42%"}, {"frequency_cm-1": 323, "symmetry": "A1", "area_percent_of_strongest": null, "kinetic_energy_and_motion": "O 69%, Cr 31%"}, {"frequency_cm-1": 334, "symmetry": "E", "area_percent_of_strongest": null, "kinetic_energy_and_motion": "O 79%"}, {"frequency_cm-1": 357, "symmetry": "E", "area_percent_of_strongest": null, "kinetic_energy_and_motion": "O 92%; turns BO₃ groups"}, {"frequency_cm-1": 433, "symmetry": "E", "area_percent_of_strongest": null, "kinetic_energy_and_motion": "O 54%, Cr 34%; stretches Cr–O"}, {"frequency_cm-1": 464, "symmetry": "E", "area_percent_of_strongest": null, "kinetic_energy_and_motion": "O 56%, Cr 38%; stretches Cr–O"}, {"frequency_cm-1": 471, "symmetry": "E", "area_percent_of_strongest": null, "kinetic_energy_and_motion": "O 59%, Cr 36%; stretches Cr–O"}, {"frequency_cm-1": 506, "symmetry": "A1", "area_percent_of_strongest": null, "kinetic_energy_and_motion": "O 67%, Cr 26%; stretches Cr–O"}, {"frequency_cm-1": 590, "symmetry": "E", "area_percent_of_strongest": null, "kinetic_energy_and_motion": "O 86%; bends BO₃ groups"}, {"frequency_cm-1": 633, "symmetry": "A1", "area_percent_of_strongest": null, "kinetic_energy_and_motion": "O 90%; bends BO₃ groups"}, {"frequency_cm-1": 642, "symmetry": "E", "area_percent_of_strongest": null, "kinetic_energy_and_motion": "O 87%; bends BO₃ groups"}, {"frequency_cm-1": 678, "symmetry": "E", "area_percent_of_strongest": null, "kinetic_energy_and_motion": "O 82%, B 17%; bends BO₃ groups"}, {"frequency_cm-1": 725, "symmetry": "E", "area_percent_of_strongest": null, "kinetic_energy_and_motion": "B 61%, O 38%; bends BO₃ groups"}, {"frequency_cm-1": 970, "symmetry": "A1", "area_percent_of_strongest": null, "kinetic_energy_and_motion": "O 100%; stretches B–O symmetrically"}, {"frequency_cm-1": 987, "symmetry": "E", "area_percent_of_strongest": null, "kinetic_energy_and_motion": "O 99%; stretches B–O symmetrically"}, {"frequency_cm-1": 1003, "symmetry": "A1", "area_percent_of_strongest": null, "kinetic_energy_and_motion": "O 99%; stretches B–O symmetrically"}, {"frequency_cm-1": 1205, "symmetry": "E", "area_percent_of_strongest": null, "kinetic_energy_and_motion": "B 75%, O 25%; stretches B–O antisymmetrically"}, {"frequency_cm-1": 1227, "symmetry": "E", "area_percent_of_strongest": null, "kinetic_energy_and_motion": "B 71%, O 28%; stretches B–O antisymmetrically"}, {"frequency_cm-1": 1233, "symmetry": "A1", "area_percent_of_strongest": null, "kinetic_energy_and_motion": "B 73%, O 26%; stretches B–O antisymmetrically"}, {"frequency_cm-1": 1313, "symmetry": "E", "area_percent_of_strongest": null, "kinetic_energy_and_motion": "B 73%, O 27%; stretches B–O antisymmetrically"}], "optical_modes_by_where_symmetry_allows_them": {"Raman": "7A1", "infrared": "12A2", "Raman and infrared": "19E"}, "mean_electronic_permittivity_in_PBEsol": null}, "structure": {"cell": {"a": 9.535, "c": 7.522}, "sites": [["Bi", "3a", 0, 0, 0], ["Cr", "9d", 0.5562, 0, 0], ["B", "3b", 0, 0, 0.5], ["B", "9e", 0.4431, 0, 0.5], ["O", "9e", 0.5879, 0, 0.5], ["O", "9e", 0.8552, 0, 0.5], ["O", "18f", 0.03, 0.218, 0.185]], "relaxed_in": "r²SCAN+U (U = 1 eV on Cr)", "starting_structure": "a calculated one from the Alexandria database"}, "ground_state": {"method": "r²SCAN+U", "program": "dft", "energy_above_hull_meV_per_atom": 7, "magnetic_order": "ferromagnetic"}, "notes_on_the_results": {"notes": ["By the unsettled areas, the line of largest area, at 642 cm⁻¹ and of symmetry E, has an efficiency of 127 × 10⁻⁹ per cm and steradian, and 16% of the area of all the transverse lines. Together, they have 792 × 10⁻⁹ per cm and steradian.", "The line at 506 cm⁻¹ is 76% as strong as the strongest, so the calculation's error could make them change places.", "For the three strongest lines by the unsettled areas, the sites with at least 15% of the kinetic energy are: O2 (79%) in the E line at 642 cm⁻¹; O3 (50%), Cr (26%) and O1 (17%) in the A1 line at 506 cm⁻¹; B2 (51%) and B1 (20%) in the E line at 1227 cm⁻¹. An element's sites are numbered in the structure's order.", "With a least direct gap of only 1.73 eV in PBEsol, the Raman strengths are rough, and in our test a gap of 1.2 eV gave ZnO the wrong strongest line. They grow fast as a gap narrows, so any error in the gap shows in them, and a laser of 2.33 eV that is near the real gap, or above it, gives other strengths, by resonance.", "Polar modes are given at their transverse frequencies, with only the Raman area that is scattered within about 15 cm⁻¹ of those. Their longitudinal and oblique waves scatter at other frequencies, up to 1400 cm⁻¹, and are left out of the lines, the total and the shares.", "A separate calculation of its harmonic spectrum, by frozen waves, found no imaginary mode at its own wavevectors."]}, "run_times": {"this_property": ["r²SCAN+U finite-difference Γ-point phonons with their ground state (20 atoms, 54 k-points, spin-polarised): 98 s on 16 vCPUs (AMD EPYC).", "PBEsol single point, 2 runs (20 atoms, spin-polarised): 28 s (54 k-points) and 29 s (6×6×6 k-mesh) on 4 vCPUs (Intel Xeon).", "PBEsol DFPT Raman tensors and χ⁽²⁾ with their ground state (20 atoms, 4×4×4 k-mesh, 6×6×6 k-mesh for the field's response in a reduced basis, spin-polarised): 20 min on 16 vCPUs (Intel Xeon).", "PBEsol DFPT permittivity and Born charges with their ground state (20 atoms, 54 k-points, further k-points of its own for the field's response, spin-polarised): 25 s on 16 vCPUs (Intel Xeon).", "PBEsol single point with band energies, 2 runs (20 atoms, 6×6×6 k-mesh, spin-polarised): 16 s (bands at 63 k-points) and 32 s (bands at 36 k-points) on 16 vCPUs (Intel Xeon).", "PBEsol single point with band energies (20 atoms, 6×6×6 k-mesh, bands at 12 k-points, spin-polarised): 66 s on 4 vCPUs (Intel Xeon).", "Together these used 6.2 vCPU-hours."]}}